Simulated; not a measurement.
{"material": "amorphous Sn₇₄Si₁₀Al₉W₇ oxide", "family": "amorphous oxide semiconductors", "design": {"base": "Sn", "second": "Si", "second_percent": 10, "third": "W", "third_percent": 7, "fourth": "Al", "fourth_percent": 9}, "nominal_atomic_percent": {"Al": 2.98, "O": 66.94, "Si": 3.31, "Sn": 24.46, "W": 2.31}, "method": "The learned potential PET-MAD-S 1.6 cooled 6 melts of about 99 atoms (starting temperature 3200 to 3700 K) at 70 to 82 K/ps, with its pressure corrected to DFT's, to 45% of their starting temperature, and then to 300 K in a few ps. r²SCAN+rVV10 then relaxed each glass's atoms and volume at 0 K. Springs kept the hot anions from pairing. So fast a quench leaves more disorder than a real glass has, and the composition may really crystallise or unmix. VASP then calculated the cells in r²SCAN+rVV10 at one k-point, without spin. A cell counts as relaxed if no force is over 0.15 eV/Å. A learned potential proposes how the ions follow a strain or a field, and directions in which it slides are pinned. That can leave one cell's modulus a fifth too high. The moduli are Voigt's averages, an upper bound. Neighbours are counted within 1.32 times the cation's usual distance to its three nearest anions, and their means are over the cations. The mean bond length averages each kind of bond's median. The formation energy is from the elements' crystals and molecules, whose runs had their own cutoff and k-meshes, with no correction. The electrons' responses are plain r²SCAN's. ε∞ is from our DFT code, by perturbation theory on a 3×3×3 mesh, with the cells as VASP had relaxed them. The ions' part of κ is VASP's, with Born charges from a finite field at one k-point. The spectrum is VASP's, of independent electrons on a 3×3×3 mesh, with the empty bands raised by HSE06's shift. Tauc's line is fitted where α is 30,000 to 200,000 per cm, and no gap is given where it ends well below the cells' lowest transitions. The index is at 633 nm, from our DFT code's ε∞, with that spectrum's dispersion.", "check_against_measurements": {"summary": "Against measurements on dense films and bulk glasses of oxides and oxynitrides, this method's mean error, and its root-mean-square error in a change, were: density 1% low and 5% (45 cases); Young's modulus 18% low and 21% (29 cases); index 1% high and 3% (34 cases); dielectric constant κ 3% low and 37% (76 cases); Tauc gap 13% low and 23% (31 cases, and 1 with no value). Over amorphous materials of all sorts, they were 1% high and 2% for 50 bond lengths, and 1% high and 13% for 53 coordination numbers. No formation energy or thermal conductivity was compared. Those cases had ε∞ from VASP's finite field at one k-point, so the index and κ with our DFT code's ε∞ haven't been compared with measurements.", "properties": {"density": {"bar": "met", "least_change_taken_as_resolved": "12%"}, "Young's modulus": {"bar": "missed, with an error in a change of 21% (23% among films), against a bar of 11% and 64% for predicting no change", "least_change_taken_as_resolved": "26%"}, "refractive index": {"bar": "missed, with an error in a change of 4.1% among films, against a bar of 3.5% and 19% for predicting no change", "least_change_taken_as_resolved": "7%"}, "dielectric constant κ": {"bar": "missed, with an error in a change of 37% (45% among films), against a bar of 15% and 90% for predicting no change", "least_change_taken_as_resolved": "57%"}, "mean bond length": {"bar": "missed, with an error in a change of 2.7% among films, against a bar of 2% and 22% for predicting no change", "least_change_taken_as_resolved": "4%"}, "mean coordination number": {"bar": "missed, with an error in a change of 13% (15% among films), against a bar of 10% and 69% for predicting no change", "least_change_taken_as_resolved": "17%"}}}, "density_g_per_cm3": {"mean": 5.822, "standard_error": 0.03, "cells": 6}, "youngs_modulus_gpa": {"mean": 109.635, "standard_error": 5.431, "cells": 6}, "refractive_index": {"mean": 2.002, "standard_error": 0.006, "cells": 4}, "static_dielectric_constant": {"mean": 12.723, "standard_error": 0.403, "cells": 4}, "tauc_gap_ev": {"mean": 2.968, "standard_error": 0.125, "cells": 4}, "mean_coordination": {"mean": 5.429, "standard_error": 0.037, "cells": 6}, "mean_bond_length_angstrom": {"mean": 1.998, "standard_error": 0.003, "cells": 6}, "formation_energy_ev_per_atom": {"mean": -1.979, "standard_error": 0.013, "cells": 6}, "reuss_lower_bound_on_youngs_modulus_gpa": 102.671, "neighbours": {"Al": {"O": {"number": 4.556, "median_distance_angstrom": 1.809}}, "O": {"Al": {"number": 0.207, "median_distance_angstrom": 1.809}, "Si": {"number": 0.191, "median_distance_angstrom": 1.634}, "Sn": {"number": 2.098, "median_distance_angstrom": 2.063}, "W": {"number": 0.184, "median_distance_angstrom": 1.848}}, "Si": {"O": {"number": 4.0, "median_distance_angstrom": 1.634}}, "Sn": {"O": {"number": 5.745, "median_distance_angstrom": 2.063}}, "W": {"O": {"number": 5.214, "median_distance_angstrom": 1.848}}}, "spectrum": {"note": "Near and below the gap it includes the defect states that so fast a quench leaves.", "photon_energy_ev": [2.0, 2.5, 3.0, 3.5, 4.0, 4.5, 5.0, 5.5, 6.0], "epsilon_2": [0.0, 0.0, 0.023, 0.199, 0.509, 0.818, 1.244, 1.688, 2.115]}, "notes_on_the_results": {"remarks": ["HSE06's highest filled and lowest empty levels at Γ, which may be a defect's, lie 2.65, 3.01, 2.79, 2.94 eV apart in the cells. It puts the six levels on each side of the gap 1.13 eV further apart, on average, than r²SCAN does.", "Tauc's line is fitted to the cells' mean r²SCAN spectrum of independent electrons, raised by that much, where α is 30,000 to 200,000 cm⁻¹. α first reaches 10,000 cm⁻¹ at 3.40 eV and 100,000 cm⁻¹ at 4.70 eV.", "The cells' own indices are 2.016, 1.988, 2.005, 1.998, and those cells' mean density is 5.810 g/cm³."]}, "run_times": ["melt and quench on the learned potential PET-MAD-S 1.6, 6 runs (97 to 102 atoms): 1,895 to 4,692 s each on 16 vCPUs (AMD EPYC, Intel Xeon).", "r²SCAN response to a field in our DFT code, 4 runs (97 to 102 atoms): 28 to 32 s each on one H100."]}